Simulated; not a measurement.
{"material": "amorphous Zn₆₆Al₃₄ oxide", "family": "amorphous oxide semiconductors", "design": {"base": "Zn", "second": "Al", "second_percent": 34, "third": null, "third_percent": 0, "fourth": null, "fourth_percent": 0}, "nominal_atomic_percent": {"Al": 15.67, "O": 53.92, "Zn": 30.41}, "method": "One cell of this glass, which learned potentials quenched from the melt and DFT then relaxed. One cell's values scatter about the glass's. Springs kept the hot anions from pairing. So fast a quench leaves more disorder than a real glass has, and the composition may really crystallise or unmix. VASP then calculated the cells in r²SCAN+rVV10 at one k-point, without spin. A cell counts as relaxed if no force is over 0.15 eV/Å. A learned potential proposes how the ions follow a strain or a field, and directions in which it slides are pinned. That can leave one cell's modulus a fifth too high. The moduli are Voigt's averages, an upper bound. Neighbours are counted within 1.32 times the cation's usual distance to its three nearest anions, and their means are over the cations. The mean bond length averages each kind of bond's median. The formation energy is from the elements' crystals and molecules, whose runs had their own cutoff and k-meshes, with no correction. The electrons' responses are plain r²SCAN's. The spectrum is of independent electrons on a finer mesh, with the empty bands raised by HSE06's shift. Tauc's line is fitted where α is 30,000 to 200,000 per cm, and no gap is given where it ends well below the cells' lowest transitions. The index is at 633 nm, from ε∞ in a finite field, with that spectrum's dispersion.", "check_against_measurements": {"summary": "Against measurements on dense films and bulk glasses of oxides and oxynitrides, this method's mean error, and its root-mean-square error in a change, were: density 1% low and 5% (45 cases); Young's modulus 18% low and 21% (29 cases); index 1% high and 3% (34 cases); dielectric constant κ 3% low and 37% (76 cases); Tauc gap 13% low and 23% (31 cases, and 1 with no value). Over amorphous materials of all sorts, they were 1% high and 2% for 50 bond lengths, and 1% high and 13% for 53 coordination numbers. No formation energy or thermal conductivity was compared.", "properties": {"density": {"bar": "met", "least_change_taken_as_resolved": "12%"}, "Young's modulus": {"bar": "missed, with an error in a change of 21% (23% among films), against a bar of 11% and 64% for predicting no change", "least_change_taken_as_resolved": "26%"}, "refractive index": {"bar": "missed, with an error in a change of 4.1% among films, against a bar of 3.5% and 19% for predicting no change", "least_change_taken_as_resolved": "7%"}, "dielectric constant κ": {"bar": "missed, with an error in a change of 37% (45% among films), against a bar of 15% and 90% for predicting no change", "least_change_taken_as_resolved": "57%"}, "mean bond length": {"bar": "missed, with an error in a change of 2.7% among films, against a bar of 2% and 22% for predicting no change", "least_change_taken_as_resolved": "4%"}, "mean coordination number": {"bar": "missed, with an error in a change of 13% (15% among films), against a bar of 10% and 69% for predicting no change", "least_change_taken_as_resolved": "17%"}}}, "atoms_in_the_cell": {"Al": 16, "O": 55, "Zn": 31}, "density_g_per_cm3": 4.522, "youngs_modulus_gpa": 102.754, "mean_coordination": 4.106, "mean_bond_length_angstrom": 1.907, "formation_energy_ev_per_atom": -2.196, "static_dielectric_constant": 11.443, "refractive_index": 1.849, "bulk_modulus_gpa": 100.811, "shear_modulus_gpa": 38.626, "electronic_dielectric_constant": 3.311, "hse06_gap_between_levels_at_gamma_ev": 3.105, "failures": [], "structure_from_the_learned_potential": {"cubic_cell_side_angstrom": 10.699, "positions_angstrom": {"Al": [[0.413, 8.779, 5.819], [5.683, 2.417, 10.519], [0.948, 6.772, 3.535], [1.946, 1.781, 2.307], [5.666, 5.952, 5.06], [1.424, 9.422, 8.604], [7.674, 8.692, 2.065], [0.06, 0.98, 4.661], [6.473, 9.398, 7.309], [2.15, 2.52, 6.655], [9.415, 3.189, 2.959], [0.061, 6.0, 6.334], [1.918, 3.953, 3.899], [2.154, 6.47, 8.854], [2.835, 0.927, 10.613], [7.535, 1.639, 8.106]], "O": [[3.11, 2.804, 3.219], [9.115, 1.798, 7.423], [7.038, 10.662, 8.366], [0.575, 6.864, 1.809], [6.078, 1.926, 3.941], [1.017, 1.371, 6.037], [7.266, 6.493, 5.403], [4.902, 4.834, 6.158], [3.893, 6.378, 8.663], [9.624, 5.158, 7.358], [10.125, 10.171, 5.448], [3.141, 8.303, 2.132], [5.881, 3.468, 1.247], [7.893, 9.054, 0.324], [2.277, 5.598, 3.41], [0.229, 9.751, 0.738], [3.037, 0.372, 1.613], [2.069, 3.94, 5.619], [9.177, 1.667, 4.366], [8.35, 10.116, 2.857], [1.35, 5.37, 9.949], [8.333, 7.15, 2.562], [6.363, 6.336, 0.313], [1.422, 3.055, 8.111], [7.302, 2.232, 9.735], [3.93, 10.178, 4.565], [8.858, 4.473, 1.601], [9.002, 1.864, 1.765], [4.983, 9.111, 10.458], [10.414, 9.726, 8.533], [0.555, 3.127, 3.102], [4.386, 1.314, 9.908], [1.264, 8.293, 4.342], [5.928, 8.773, 2.445], [1.792, 2.209, 0.578], [4.488, 7.353, 4.954], [1.617, 6.214, 7.169], [5.518, 5.308, 3.39], [9.359, 7.022, 10.105], [6.099, 0.816, 0.994], [3.828, 5.92, 1.009], [10.587, 5.824, 4.576], [6.809, 9.699, 5.614], [4.673, 9.462, 7.476], [3.811, 1.869, 6.718], [10.026, 7.601, 6.471], [6.602, 2.339, 6.794], [1.888, 8.05, 9.597], [0.98, 0.518, 3.216], [5.089, 3.679, 9.313], [7.004, 7.887, 8.056], [8.33, 4.047, 4.08], [9.957, 3.621, 9.718], [1.793, 9.117, 6.888], [2.304, 0.095, 9.168]], "Zn": [[9.486, 6.286, 1.238], [10.178, 3.302, 7.766], [3.939, 6.545, 3.018], [4.01, 0.534, 8.159], [2.435, 9.716, 3.326], [7.55, 2.75, 5.202], [5.546, 8.968, 4.32], [6.611, 10.332, 10.239], [4.754, 10.195, 1.554], [1.624, 8.497, 0.926], [10.021, 5.478, 9.316], [4.941, 7.601, 1.0], [6.892, 5.087, 1.782], [8.633, 3.002, 0.2], [1.982, 5.776, 1.035], [7.427, 7.406, 9.88], [8.576, 5.952, 4.101], [4.724, 1.193, 5.095], [9.685, 9.02, 10.161], [10.376, 0.449, 7.322], [9.978, 0.157, 1.905], [5.177, 3.445, 7.462], [3.472, 8.83, 5.976], [8.251, 6.942, 6.949], [8.308, 10.467, 4.764], [5.004, 3.343, 2.949], [3.176, 5.405, 6.463], [1.188, 3.386, 9.963], [7.232, 1.206, 2.474], [4.86, 5.296, 10.16], [4.433, 8.158, 8.94]]}}, "structure_relaxed_by_dft": {"cubic_cell_side_angstrom": 10.702, "positions_angstrom": {"Al": [[0.413, 8.784, 5.819], [5.693, 2.414, 10.522], [0.941, 6.774, 3.537], [1.946, 1.786, 2.309], [5.667, 5.954, 5.064], [1.427, 9.42, 8.609], [7.676, 8.702, 2.064], [0.062, 0.982, 4.665], [6.47, 9.404, 7.304], [2.157, 2.519, 6.659], [9.421, 3.191, 2.958], [0.055, 6.006, 6.348], [1.922, 3.95, 3.905], [2.161, 6.466, 8.874], [2.831, 0.927, 10.616], [7.536, 1.637, 8.099]], "O": [[3.113, 2.799, 3.225], [9.118, 1.794, 7.414], [7.04, 10.664, 8.36], [0.568, 6.873, 1.813], [6.08, 1.921, 3.941], [1.018, 1.376, 6.04], [7.268, 6.504, 5.401], [4.91, 4.834, 6.161], [3.897, 6.361, 8.656], [9.612, 5.161, 7.359], [10.132, 10.178, 5.446], [3.144, 8.302, 2.138], [5.874, 3.477, 1.241], [7.903, 9.062, 0.327], [2.266, 5.591, 3.389], [0.237, 9.757, 0.746], [3.041, 0.374, 1.614], [2.093, 3.942, 5.624], [9.188, 1.678, 4.358], [8.342, 10.128, 2.859], [1.354, 5.367, 9.97], [8.342, 7.168, 2.568], [6.364, 6.343, 0.327], [1.428, 3.059, 8.112], [7.307, 2.228, 9.729], [3.934, 10.179, 4.562], [8.864, 4.48, 1.602], [9.008, 1.871, 1.763], [4.988, 9.112, 10.451], [10.419, 9.722, 8.537], [0.559, 3.137, 3.094], [4.385, 1.32, 9.916], [1.263, 8.294, 4.345], [5.928, 8.78, 2.431], [1.794, 2.211, 0.582], [4.485, 7.353, 4.963], [1.605, 6.211, 7.194], [5.52, 5.315, 3.393], [9.354, 7.024, 10.1], [6.106, 0.824, 0.982], [3.822, 5.93, 1.013], [10.596, 5.826, 4.59], [6.805, 9.709, 5.613], [4.677, 9.462, 7.475], [3.811, 1.86, 6.722], [10.028, 7.609, 6.478], [6.601, 2.329, 6.786], [1.886, 8.049, 9.605], [0.984, 0.525, 3.22], [5.109, 3.678, 9.311], [6.983, 7.889, 8.063], [8.332, 4.054, 4.072], [9.957, 3.623, 9.713], [1.791, 9.122, 6.892], [2.3, 0.093, 9.172]], "Zn": [[9.485, 6.296, 1.233], [10.18, 3.303, 7.761], [3.934, 6.554, 3.027], [4.011, 0.529, 8.165], [2.434, 9.727, 3.323], [7.554, 2.754, 5.197], [5.55, 8.969, 4.31], [6.617, 10.334, 10.235], [4.762, 10.211, 1.549], [1.627, 8.491, 0.923], [10.036, 5.484, 9.316], [4.926, 7.607, 0.996], [6.896, 5.09, 1.798], [8.634, 3.01, 0.196], [1.973, 5.755, 1.062], [7.421, 7.414, 9.888], [8.58, 5.958, 4.095], [4.727, 1.191, 5.099], [9.697, 9.02, 10.169], [10.386, 0.445, 7.328], [9.977, 0.159, 1.906], [5.179, 3.442, 7.459], [3.47, 8.835, 5.976], [8.249, 6.958, 6.952], [8.31, 10.477, 4.769], [5.006, 3.345, 2.956], [3.181, 5.411, 6.491], [1.183, 3.377, 9.967], [7.234, 1.204, 2.467], [4.867, 5.273, 10.197], [4.475, 8.133, 8.927]]}}, "run_times": ["melt and quench on the learned potential PET-MAD-S 1.6 (with VASP's single points, to correct its pressure), 6 runs (102 atoms): 3,200 to 4,021 s each on 16 vCPUs (AMD EPYC).", "r²SCAN+rVV10 relaxation in VASP, 6 runs (102 atoms): 488 to 2,297 s each on 16 vCPUs (AMD EPYC, Intel Xeon).", "r²SCAN response to a field in VASP, 4 runs (102 atoms): 940 to 2,223 s each on 16 vCPUs (AMD EPYC, Intel Xeon).", "r²SCAN+rVV10 force constants in VASP, 4 runs (102 atoms): 1,220 to 1,595 s each on 16 vCPUs (AMD EPYC, Intel Xeon).", "r²SCAN+rVV10 elastic constants in VASP, 6 runs (102 atoms): 1,533 to 2,705 s each on 16 vCPUs (AMD EPYC).", "HSE06 levels in VASP, 4 runs (102 atoms): 172 to 358 s each on 16 vCPUs (AMD EPYC, Intel Xeon).", "r²SCAN optical spectrum in VASP, 4 runs (102 atoms): 875 to 1,266 s each on 16 vCPUs (AMD EPYC, Intel Xeon)."]}